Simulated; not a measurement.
{"material": "amorphous Sc₀.₈Ti₀.₂O₁.₆ on InP", "family": "amorphous insulators on silicon, germanium and other cubic channels", "design": {"channel": "InP", "host": "Sc", "guest": "Ti", "share": 0.2, "nitrogen": 0}, "what": "one periodic stack of amorphous Sc₀.₈Ti₀.₂O₁.₆ and InP(001), with two interfaces", "formula": "In48Sc44Ti11O100P40", "method": "A stack is periodic, with two abrupt interfaces on InP(001), and has no native oxide, interlayer, hydrogen or fixed charge. Both of the channel's faces end in In. The insulator has just enough extra anions to take the electrons of the faces' cut bonds. The insulator was melted and quenched between the faces by the learned potential PET-MAD, with every mass set to 25 u, under restraints that keep the channel whole, its back bonds free of anions, the anions apart and the film unpolarised. Then r²SCAN relaxed it for up to about eight steps at one k-point, with the channel's inner planes held, and lined up the two sides by the potentials at their atoms. The insulator's edges are medians over 6 cells of the glass alone, which PET-MAD quenched and r²SCAN relaxed. They are from PBE0 with 1/ε∞ of exact exchange, in one snapshot of PET-MAD's zero-point and 300 K vibrations. The channel's edges are HSE06's at r²SCAN's lattice, with the valence edge raised as spin–orbit coupling raises r²SCAN's. The code is our DFT code, but for the channel's lattice and spin–orbit shift and the glass's ε∞, which are VASP's.", "check_against_measurements": {"summary": "This method failed its check, against internal photoemission from one group on 12 channels and photoemission from seven groups on silicon. Between channels, a change in the insulator's conduction edge over the channel's valence edge was 0.68 eV off (root mean square), where 0.5 was allowed and predicting no change gives 0.70. A change of insulator was 0.69 eV off for electrons, against 0.64, and 0.87 for holes, against 0.92. Without silica, both were about twice as far off as predicting no change. Against internal photoemission, the conduction edges of insulators other than silica lay 0.5 eV too low on silicon, on average, and 0.5 eV too high on germanium. Barriers for holes were 0.7 eV too high on average, and Al₂O₃'s and HfO₂'s on silicon 0.9 to 2.3 eV too high. Nine of the alloy channels weren't compared, SiGe among them. The channel's gap, which the barrier for electrons subtracts, is unchecked, as are the density, the permittivity and the bonds.", "properties": {}}, "caveats": ["The potential feels no long-range field, and it sets where the ions near the interface end up, and so the interface's dipole. Melting eight pairs again in r²SCAN moved their mean barriers by up to 0.7 eV, and the standard errors leave that out.", "A stack has a gap if r²SCAN gives it over 0.3 eV at its one k-point. The others are averaged in, and the mean is unsound if they are the majority.", "By our own rule, a cell is partly crystallised if its cations' strongest Bragg peak is over half a perfect crystal's. Glassy ones have 0.15 to 0.4 of it, and some lie between.", "The hybrid's gaps of these glasses can miss those of real films by about 2 eV either way. Silica's is 9.9 eV against a measured 8.9 (Afanas'ev and Stesmans, 2000)."], "this_stack": {"electron_barrier_ev": 2.326, "hole_barrier_ev": 1.881, "r2scan_gap_at_one_k_point_ev": 1.793}, "mean_of_all_stacks": {"electron_barrier_ev": 2.219, "hole_barrier_ev": 1.988, "percent_with_a_gap": 100.0}, "partly_crystallised": false, "strongest_bragg_peak_of_the_cations": 0.338, "mean_atom_of_the_channel_faces": {"bonds_to_insulator_anions": 2.25, "bonds_to_insulator_cations": 0.25, "bonds_along_the_face": 0.0, "share_with_under_four_bonds": 0.0}, "largest_force_left_ev_angstrom": 0.103, "quench_ps": 14.1, "structure_from_learned_potential": {"lattice_angstrom": [[11.81, 0.0, 0.0], [0.0, 11.81, 0.0], [0.0, 0.0, 31.275]], "sites_fractional": [["In", 0.0164, 0.9941, 0.4641], ["In", 0.2477, 0.2539, 0.4794], ["In", 0.0121, 0.5198, 0.4714], ["In", 0.2324, 0.7229, 0.4731], ["In", 0.5409, 0.0425, 0.4758], ["In", 0.7631, 0.2461, 0.4715], ["In", 0.4971, 0.4803, 0.4751], ["In", 0.7791, 0.7841, 0.4782], ["P", 0.127, 0.3797, 0.4278], ["P", 0.3807, 0.1322, 0.43], ["P", 0.1392, 0.8645, 0.4218], ["P", 0.3838, 0.6222, 0.4289], ["P", 0.6368, 0.3783, 0.4278], ["P", 0.8794, 0.1223, 0.4223], ["P", 0.6308, 0.8821, 0.4309], ["P", 0.8759, 0.638, 0.4269], ["In", 0.0045, 0.2541, 0.379], ["In", 0.2595, 0.0063, 0.3788], ["In", 0.0013, 0.7516, 0.3763], ["In", 0.2525, 0.5014, 0.3792], ["In", 0.5025, 0.2534, 0.3791], ["In", 0.7496, 0.0002, 0.3776], ["In", 0.5038, 0.7547, 0.3806], ["In", 0.7558, 0.5075, 0.3786], ["P", 0.125, 0.125, 0.3304], ["P", 0.375, 0.375, 0.3304], ["P", 0.125, 0.625, 0.3304], ["P", 0.375, 0.875, 0.3304], ["P", 0.625, 0.125, 0.3304], ["P", 0.875, 0.375, 0.3304], ["P", 0.625, 0.625, 0.3304], ["P", 0.875, 0.875, 0.3304], ["In", 0.0, 0.0, 0.2832], ["In", 0.25, 0.25, 0.2832], ["In", 0.0, 0.5, 0.2832], ["In", 0.25, 0.75, 0.2832], ["In", 0.5, 0.0, 0.2832], ["In", 0.75, 0.25, 0.2832], ["In", 0.5, 0.5, 0.2832], ["In", 0.75, 0.75, 0.2832], ["P", 0.125, 0.375, 0.236], ["P", 0.375, 0.125, 0.236], ["P", 0.125, 0.875, 0.236], ["P", 0.375, 0.625, 0.236], ["P", 0.625, 0.375, 0.236], ["P", 0.875, 0.125, 0.236], ["P", 0.625, 0.875, 0.236], ["P", 0.875, 0.625, 0.236], ["In", 0.0, 0.25, 0.1888], ["In", 0.25, 0.0, 0.1888], ["In", 0.0, 0.75, 0.1888], ["In", 0.25, 0.5, 0.1888], ["In", 0.5, 0.25, 0.1888], ["In", 0.75, 0.0, 0.1888], ["In", 0.5, 0.75, 0.1888], ["In", 0.75, 0.5, 0.1888], ["P", 0.125, 0.125, 0.1416], ["P", 0.375, 0.375, 0.1416], ["P", 0.125, 0.625, 0.1416], ["P", 0.375, 0.875, 0.1416], ["P", 0.625, 0.125, 0.1416], ["P", 0.875, 0.375, 0.1416], ["P", 0.625, 0.625, 0.1416], ["P", 0.875, 0.875, 0.1416], ["In", 0.9939, 0.0077, 0.0945], ["In", 0.2644, 0.2371, 0.093], ["In", 0.9947, 0.5051, 0.0946], ["In", 0.2474, 0.7527, 0.0953], ["In", 0.5017, 0.0041, 0.0923], ["In", 0.7482, 0.25, 0.0916], ["In", 0.5045, 0.494, 0.0953], ["In", 0.7503, 0.7524, 0.0939], ["P", 0.1302, 0.371, 0.052], ["P", 0.3878, 0.1218, 0.0372], ["P", 0.1388, 0.8977, 0.0517], ["P", 0.3757, 0.6193, 0.0527], ["P", 0.6259, 0.3812, 0.0413], ["P", 0.8694, 0.1245, 0.0419], ["P", 0.6319, 0.8831, 0.0448], ["P", 0.8877, 0.6429, 0.0459], ["In", 0.0286, 0.2404, 0.0035], ["In", 0.2778, 0.9603, 0.9906], ["In", 0.0215, 0.7888, 0.9993], ["In", 0.2324, 0.5134, 0.0073], ["In", 0.5068, 0.2608, 0.9869], ["In", 0.7746, 0.9732, 0.9901], ["In", 0.4985, 0.7481, 0.0078], ["In", 0.7394, 0.5407, 0.0044], ["O", 0.1335, 0.9217, 0.8542], ["Ti", 0.153, 0.4507, 0.9089], ["O", 0.5143, 0.7309, 0.8937], ["Sc", 0.1832, 0.3191, 0.8202], ["O", 0.4099, 0.3052, 0.9335], ["O", 0.029, 0.7678, 0.7097], ["Sc", 0.8368, 0.7543, 0.7176], ["Ti", 0.4092, 0.7017, 0.8555], ["Sc", 0.8701, 0.6135, 0.567], ["Sc", 0.7156, 0.3702, 0.9139], ["Sc", 0.0679, 0.138, 0.5451], ["O", 0.9065, 0.4916, 0.5242], ["O", 0.2678, 0.3642, 0.8783], ["O", 0.8848, 0.6256, 0.7581], ["O", 0.3826, 0.5497, 0.8515], ["Sc", 0.2507, 0.1033, 0.7679], ["O", 0.0727, 0.3599, 0.9456], ["O", 0.9835, 0.7743, 0.8842], ["O", 0.3598, 0.3897, 0.5013], ["Sc", 0.3566, 0.9598, 0.6502], ["O", 0.2392, 0.6575, 0.7288], ["O", 0.3325, 0.4958, 0.6776], ["O", 0.0944, 0.1475, 0.4818], ["O", 0.4887, 0.3439, 0.8458], ["Sc", 0.064, 0.6327, 0.7474], ["O", 0.1323, 0.6516, 0.9895], ["Sc", 0.8514, 0.8951, 0.8953], ["O", 0.6548, 0.147, 0.5058], ["Ti", 0.3497, 0.7767, 0.5728], ["Sc", 0.9745, 0.8986, 0.561], ["O", 0.6696, 0.7292, 0.6961], ["O", 0.655, 0.1532, 0.8418], ["Sc", 0.0576, 0.9419, 0.7152], ["O", 0.6435, 0.252, 0.5968], ["O", 0.5728, 0.1806, 0.6809], ["O", 0.737, 0.5354, 0.5953], ["Ti", 0.2989, 0.6503, 0.6758], ["O", 0.3104, 0.6316, 0.5668], ["O", 0.2201, 0.0017, 0.6896], ["O", 0.0674, 0.3084, 0.554], ["O", 0.7863, 0.1169, 0.6369], ["O", 0.2295, 0.2266, 0.7231], ["Sc", 0.0365, 0.0486, 0.8254], ["O", 0.4954, 0.0274, 0.6154], ["O", 0.7489, 0.3802, 0.8022], ["Sc", 0.5061, 0.499, 0.6937], ["O", 0.1289, 0.6127, 0.5079], ["Sc", 0.48, 0.1737, 0.8169], ["Ti", 0.1207, 0.7685, 0.855], ["O", 0.7902, 0.5143, 0.9389], ["O", 0.8493, 0.3062, 0.8848], ["Sc", 0.2114, 0.4027, 0.7112], ["O", 0.8404, 0.446, 0.6806], ["O", 0.2687, 0.7449, 0.8791], ["Sc", 0.6393, 0.6353, 0.9139], ["O", 0.7178, 0.9849, 0.9267], ["O", 0.0257, 0.1308, 0.9547], ["Sc", 0.7321, 0.2597, 0.6648], ["O", 0.882, 0.0986, 0.7902], ["O", 0.9095, 0.885, 0.5008], ["Ti", 0.7927, 0.9488, 0.7785], ["Ti", 0.1812, 0.1532, 0.6719], ["Sc", 0.948, 0.084, 0.6341], ["O", 0.6205, 0.6518, 0.977], ["O", 0.4947, 0.9133, 0.6904], ["O", 0.6914, 0.9779, 0.5602], ["O", 0.121, 0.693, 0.8055], ["O", 0.3209, 0.1614, 0.6414], ["O", 0.9012, 0.3042, 0.6178], ["Sc", 0.7875, 0.6949, 0.8207], ["Ti", 0.427, 0.4185, 0.8892], ["O", 0.2173, 0.4422, 0.5827], ["O", 0.614, 0.8147, 0.6161], ["Sc", 0.2362, 0.7114, 0.9431], ["O", 0.2927, 0.9221, 0.5933], ["O", 0.6441, 0.2356, 0.9427], ["Sc", 0.1071, 0.0064, 0.9157], ["O", 0.46, 0.4977, 0.7595], ["Ti", 0.5409, 0.7708, 0.6659], ["Sc", 0.5846, 0.6772, 0.7584], ["Sc", 0.6012, 0.4141, 0.5951], ["O", 0.6203, 0.4038, 0.6585], ["O", 0.143, 0.8606, 0.9502], ["Sc", 0.0152, 0.7473, 0.6436], ["Sc", 0.3272, 0.5799, 0.7805], ["Sc", 0.6124, 0.6666, 0.5752], ["O", 0.2783, 0.522, 0.9421], ["O", 0.7482, 0.7083, 0.5374], ["O", 0.2235, 0.4421, 0.7766], ["Sc", 0.2221, 0.2799, 0.5972], ["O", 0.1343, 0.1524, 0.8756], ["O", 0.9205, 0.0662, 0.5686], ["Sc", 0.5424, 0.0573, 0.7231], ["O", 0.8899, 0.8587, 0.9636], ["Sc", 0.0013, 0.2322, 0.9027], ["Sc", 0.3687, 0.4669, 0.5583], ["Sc", 0.8217, 0.4462, 0.7435], ["Sc", 0.9053, 0.4027, 0.8333], ["O", 0.172, 0.6641, 0.6387], ["Sc", 0.7529, 0.1368, 0.5686], ["O", 0.0226, 0.1157, 0.6958], ["O", 0.2534, 0.1734, 0.5439], ["O", 0.6721, 0.0391, 0.763], ["O", 0.8347, 0.8848, 0.8295], ["O", 0.661, 0.5268, 0.7287], ["O", 0.1193, 0.9838, 0.7702], ["Sc", 0.7282, 0.5683, 0.6613], ["O", 0.3759, 0.7732, 0.6407], ["O", 0.4322, 0.7204, 0.7982], ["O", 0.3597, 0.8069, 0.9742], ["O", 0.0592, 0.3761, 0.8619], ["O", 0.4582, 0.106, 0.8798], ["O", 0.1427, 0.3215, 0.6578], ["O", 0.2622, 0.066, 0.9382], ["O", 0.4587, 0.9957, 0.5311], ["Sc", 0.9166, 0.6234, 0.903], ["O", 0.9913, 0.5075, 0.5994], ["O", 0.72, 0.7952, 0.7704], ["O", 0.0719, 0.4977, 0.706], ["O", 0.1102, 0.1408, 0.6147], ["Sc", 0.6195, 0.1055, 0.8989], ["O", 0.8031, 0.2568, 0.7267], ["O", 0.4192, 0.0726, 0.7651], ["Ti", 0.9314, 0.3637, 0.5641], ["O", 0.4941, 0.7816, 0.5544], ["O", 0.5743, 0.4743, 0.9064], ["O", 0.6461, 0.6035, 0.8128], ["O", 0.3072, 0.1954, 0.8211], ["O", 0.8833, 0.5626, 0.8473], ["O", 0.8359, 0.2699, 0.5324], ["O", 0.9919, 0.9144, 0.6351], ["Ti", 0.5593, 0.9328, 0.5756], ["Sc", 0.9641, 0.2077, 0.7493], ["O", 0.1088, 0.9697, 0.5359], ["Sc", 0.139, 0.5907, 0.5758], ["O", 0.9498, 0.0358, 0.8842], ["O", 0.0923, 0.5912, 0.9008], ["O", 0.5573, 0.6043, 0.6357], ["O", 0.0942, 0.1904, 0.7927], ["O", 0.5693, 0.266, 0.7724], ["Sc", 0.3104, 0.1793, 0.8943], ["Sc", 0.994, 0.4235, 0.6543], ["O", 0.2886, 0.8272, 0.521], ["O", 0.4332, 0.349, 0.5977], ["O", 0.7703, 0.722, 0.8889], ["O", 0.5369, 0.5216, 0.5426], ["Sc", 0.5823, 0.4285, 0.7967], ["O", 0.4587, 0.6686, 0.7061], ["O", 0.0004, 0.7288, 0.5773], ["Sc", 0.7227, 0.2054, 0.7856], ["Sc", 0.2847, 0.9986, 0.5381], ["Sc", 0.4914, 0.1962, 0.6261], ["O", 0.9598, 0.3706, 0.7734], ["O", 0.8831, 0.919, 0.7329], ["O", 0.863, 0.6808, 0.6567]]}, "structure_after_r2scan": {"lattice_angstrom": [[11.81, 0.0, 0.0], [0.0, 11.81, 0.0], [0.0, 0.0, 31.275]], "sites_fractional": [["In", 0.0085, 0.9831, 0.4651], ["In", 0.2344, 0.2435, 0.4803], ["In", 1.0, 0.5108, 0.4707], ["In", 0.2218, 0.7111, 0.473], ["In", 0.5274, 0.0342, 0.4758], ["In", 0.7542, 0.2344, 0.4708], ["In", 0.4854, 0.4696, 0.475], ["In", 0.7656, 0.7752, 0.4785], ["P", 0.1204, 0.3739, 0.4277], ["P", 0.373, 0.1297, 0.4296], ["P", 0.135, 0.8586, 0.4218], ["P", 0.378, 0.6162, 0.4291], ["P", 0.6314, 0.3734, 0.428], ["P", 0.8744, 0.1144, 0.422], ["P", 0.6223, 0.8773, 0.4304], ["P", 0.8684, 0.6344, 0.4266], ["In", 0.9993, 0.2486, 0.3791], ["In", 0.2552, 0.0019, 0.3792], ["In", 0.9966, 0.7474, 0.3766], ["In", 0.2476, 0.4966, 0.3796], ["In", 0.4986, 0.2496, 0.3795], ["In", 0.7439, 0.9944, 0.3778], ["In", 0.4987, 0.7496, 0.3808], ["In", 0.7512, 0.503, 0.3787], ["P", 0.125, 0.125, 0.3304], ["P", 0.375, 0.375, 0.3304], ["P", 0.125, 0.625, 0.3304], ["P", 0.375, 0.875, 0.3304], ["P", 0.625, 0.125, 0.3304], ["P", 0.875, 0.375, 0.3304], ["P", 0.625, 0.625, 0.3304], ["P", 0.875, 0.875, 0.3304], ["In", 0.0, 0.0, 0.2832], ["In", 0.25, 0.25, 0.2832], ["In", 0.0, 0.5, 0.2832], ["In", 0.25, 0.75, 0.2832], ["In", 0.5, 0.0, 0.2832], ["In", 0.75, 0.25, 0.2832], ["In", 0.5, 0.5, 0.2832], ["In", 0.75, 0.75, 0.2832], ["P", 0.125, 0.375, 0.236], ["P", 0.375, 0.125, 0.236], ["P", 0.125, 0.875, 0.236], ["P", 0.375, 0.625, 0.236], ["P", 0.625, 0.375, 0.236], ["P", 0.875, 0.125, 0.236], ["P", 0.625, 0.875, 0.236], ["P", 0.875, 0.625, 0.236], ["In", 0.0, 0.25, 0.1888], ["In", 0.25, 0.0, 0.1888], ["In", 0.0, 0.75, 0.1888], ["In", 0.25, 0.5, 0.1888], ["In", 0.5, 0.25, 0.1888], ["In", 0.75, 0.0, 0.1888], ["In", 0.5, 0.75, 0.1888], ["In", 0.75, 0.5, 0.1888], ["P", 0.125, 0.125, 0.1416], ["P", 0.375, 0.375, 0.1416], ["P", 0.125, 0.625, 0.1416], ["P", 0.375, 0.875, 0.1416], ["P", 0.625, 0.125, 0.1416], ["P", 0.875, 0.375, 0.1416], ["P", 0.625, 0.625, 0.1416], ["P", 0.875, 0.875, 0.1416], ["In", 0.9923, 0.0089, 0.0939], ["In", 0.2617, 0.239, 0.0932], ["In", 0.9957, 0.5034, 0.0937], ["In", 0.2469, 0.7517, 0.0946], ["In", 0.5016, 0.0037, 0.0924], ["In", 0.7457, 0.2511, 0.0914], ["In", 0.5027, 0.4953, 0.0946], ["In", 0.751, 0.7515, 0.0933], ["P", 0.1285, 0.3679, 0.0499], ["P", 0.3826, 0.1199, 0.038], ["P", 0.1316, 0.8925, 0.0509], ["P", 0.3717, 0.6168, 0.0505], ["P", 0.619, 0.3774, 0.0402], ["P", 0.8655, 0.1252, 0.0414], ["P", 0.6323, 0.8834, 0.0447], ["P", 0.8845, 0.6385, 0.0439], ["In", 0.0233, 0.2372, 0.0012], ["In", 0.2703, 0.9624, 0.9922], ["In", 0.0169, 0.7813, 0.9971], ["In", 0.2306, 0.507, 0.0037], ["In", 0.4947, 0.2554, 0.9866], ["In", 0.7721, 0.9748, 0.9888], ["In", 0.4967, 0.7501, 0.0084], ["In", 0.7308, 0.537, 0.0036], ["O", 0.1117, 0.9047, 0.8549], ["Ti", 0.1352, 0.4356, 0.9076], ["O", 0.4914, 0.7134, 0.8936], ["Sc", 0.1638, 0.3017, 0.8194], ["O", 0.3928, 0.2938, 0.9337], ["O", 0.0113, 0.7513, 0.709], ["Sc", 0.8199, 0.7395, 0.7168], ["Ti", 0.3897, 0.6857, 0.8537], ["Sc", 0.8531, 0.5992, 0.5662], ["Sc", 0.6979, 0.3589, 0.9142], ["Sc", 0.0493, 0.1279, 0.5452], ["O", 0.8916, 0.4794, 0.5224], ["O", 0.2501, 0.3487, 0.8769], ["O", 0.8661, 0.6081, 0.7562], ["O", 0.3642, 0.5341, 0.8485], ["Sc", 0.2333, 0.0864, 0.7674], ["O", 0.0552, 0.3462, 0.9448], ["O", 0.9653, 0.7595, 0.8877], ["O", 0.3472, 0.3795, 0.5], ["Sc", 0.3389, 0.9455, 0.6502], ["O", 0.2215, 0.6408, 0.7289], ["O", 0.3151, 0.4808, 0.6771], ["O", 0.0819, 0.1406, 0.4818], ["O", 0.4704, 0.3291, 0.8469], ["Sc", 0.0448, 0.6159, 0.7473], ["O", 0.1351, 0.6483, 0.9875], ["Sc", 0.8356, 0.8828, 0.895], ["O", 0.6413, 0.1398, 0.5046], ["Ti", 0.3327, 0.7631, 0.573], ["Sc", 0.9617, 0.8837, 0.5603], ["O", 0.6529, 0.7172, 0.6952], ["O", 0.6367, 0.1368, 0.8416], ["Sc", 0.0422, 0.9249, 0.7153], ["O", 0.6269, 0.2356, 0.5958], ["O", 0.5561, 0.1638, 0.6799], ["O", 0.7199, 0.521, 0.5943], ["Ti", 0.2823, 0.6353, 0.676], ["O", 0.2942, 0.6182, 0.5655], ["O", 0.2018, 0.9866, 0.689], ["O", 0.0549, 0.2977, 0.553], ["O", 0.7704, 0.1026, 0.6359], ["O", 0.2107, 0.2108, 0.7225], ["Sc", 0.0179, 0.0316, 0.8247], ["O", 0.4763, 0.013, 0.614], ["O", 0.7296, 0.3644, 0.8016], ["Sc", 0.4896, 0.4829, 0.6924], ["O", 0.1169, 0.6015, 0.5072], ["Sc", 0.4612, 0.1574, 0.8169], ["Ti", 0.0993, 0.7515, 0.8565], ["O", 0.7747, 0.5033, 0.9383], ["O", 0.8289, 0.2931, 0.8845], ["Sc", 0.1925, 0.3869, 0.7106], ["O", 0.8216, 0.428, 0.6797], ["O", 0.2506, 0.728, 0.8783], ["Sc", 0.6211, 0.6242, 0.9135], ["O", 0.7045, 0.974, 0.9264], ["O", 0.0105, 0.119, 0.9545], ["Sc", 0.7126, 0.2429, 0.665], ["O", 0.8644, 0.0833, 0.7896], ["O", 0.8983, 0.8725, 0.5], ["Ti", 0.7771, 0.9329, 0.7779], ["Ti", 0.1629, 0.138, 0.6715], ["Sc", 0.9315, 0.0659, 0.6338], ["O", 0.6122, 0.6486, 0.9763], ["O", 0.477, 0.8993, 0.6897], ["O", 0.6723, 0.9657, 0.5572], ["O", 0.0926, 0.6802, 0.8061], ["O", 0.3034, 0.1473, 0.6412], ["O", 0.8865, 0.29, 0.6158], ["Sc", 0.7703, 0.6796, 0.8198], ["Ti", 0.4069, 0.4071, 0.8901], ["O", 0.2028, 0.4285, 0.582], ["O", 0.5957, 0.8025, 0.6151], ["Sc", 0.2415, 0.717, 0.9441], ["O", 0.2731, 0.9077, 0.5936], ["O", 0.6273, 0.2241, 0.9421], ["Sc", 0.091, 0.995, 0.916], ["O", 0.4451, 0.4797, 0.7583], ["Ti", 0.524, 0.757, 0.6653], ["Sc", 0.568, 0.6614, 0.7573], ["Sc", 0.5859, 0.3978, 0.5937], ["O", 0.6021, 0.388, 0.6571], ["O", 0.1383, 0.8515, 0.9491], ["Sc", 0.9986, 0.7309, 0.6431], ["Sc", 0.3126, 0.56, 0.7795], ["Sc", 0.5957, 0.6532, 0.5749], ["O", 0.2681, 0.5079, 0.9375], ["O", 0.7322, 0.696, 0.5368], ["O", 0.2049, 0.4261, 0.7758], ["Sc", 0.2072, 0.2664, 0.5974], ["O", 0.1183, 0.1368, 0.8747], ["O", 0.9046, 0.0489, 0.5681], ["Sc", 0.5253, 0.0417, 0.723], ["O", 0.8873, 0.8613, 0.9624], ["Sc", 0.9811, 0.2137, 0.9012], ["Sc", 0.3536, 0.4539, 0.5576], ["Sc", 0.8023, 0.4309, 0.7429], ["Sc", 0.8862, 0.387, 0.8327], ["O", 0.156, 0.6487, 0.638], ["Sc", 0.7384, 0.1228, 0.5676], ["O", 0.005, 0.0985, 0.6951], ["O", 0.2389, 0.161, 0.544], ["O", 0.6557, 0.0233, 0.7623], ["O", 0.8263, 0.87, 0.8284], ["O", 0.644, 0.5145, 0.7261], ["O", 0.1034, 0.9663, 0.7701], ["Sc", 0.7116, 0.5526, 0.6608], ["O", 0.3598, 0.7586, 0.6401], ["O", 0.4147, 0.7043, 0.7966], ["O", 0.3607, 0.8148, 0.974], ["O", 0.0402, 0.3565, 0.8611], ["O", 0.4401, 0.0922, 0.8798], ["O", 0.1245, 0.3062, 0.657], ["O", 0.2441, 0.0601, 0.9391], ["O", 0.4415, 0.9826, 0.5296], ["Sc", 0.897, 0.6068, 0.9023], ["O", 0.9753, 0.4929, 0.5983], ["O", 0.7041, 0.7803, 0.7699], ["O", 0.0531, 0.4821, 0.7052], ["O", 0.0925, 0.1262, 0.6138], ["Sc", 0.6011, 0.0922, 0.8988], ["O", 0.7843, 0.2408, 0.7263], ["O", 0.4021, 0.0564, 0.7649], ["Ti", 0.9184, 0.352, 0.5631], ["O", 0.4765, 0.768, 0.5532], ["O", 0.5564, 0.4623, 0.9067], ["O", 0.6287, 0.5874, 0.8114], ["O", 0.2895, 0.1802, 0.8201], ["O", 0.8633, 0.5473, 0.846], ["O", 0.827, 0.2521, 0.5315], ["O", 0.9762, 0.8978, 0.6339], ["Ti", 0.5414, 0.919, 0.5742], ["Sc", 0.9453, 0.1916, 0.7486], ["O", 0.0931, 0.96, 0.5337], ["Sc", 0.1237, 0.577, 0.5751], ["O", 0.9325, 0.0277, 0.8837], ["O", 0.0685, 0.5701, 0.8981], ["O", 0.5416, 0.5913, 0.6353], ["O", 0.076, 0.1732, 0.7916], ["O", 0.5502, 0.2499, 0.7726], ["Sc", 0.2929, 0.1681, 0.8936], ["Sc", 0.9755, 0.4078, 0.6535], ["O", 0.271, 0.8155, 0.5214], ["O", 0.4172, 0.3341, 0.5966], ["O", 0.7517, 0.7096, 0.8873], ["O", 0.522, 0.5088, 0.5424], ["Sc", 0.5619, 0.4112, 0.7981], ["O", 0.4417, 0.6535, 0.7053], ["O", 0.9847, 0.7132, 0.5764], ["Sc", 0.7041, 0.1895, 0.7855], ["Sc", 0.2681, 0.986, 0.5387], ["Sc", 0.4741, 0.1814, 0.6252], ["O", 0.9408, 0.3549, 0.7726], ["O", 0.8664, 0.9037, 0.7319], ["O", 0.8461, 0.6642, 0.6559]]}, "definitions": "The barrier for holes is the channel's valence edge less the insulator's, and that for electrons is the insulator's conduction edge less the channel's. By our own rule, the glass's valence edge passes over one filled level for every 20 anions, which in oxides usually puts it 0.2 to 0.7 eV under the highest, and with nitrogen can put it further. Its conduction edge passes over up to as many empty levels that are spread over fewer than ten atoms.", "run_times": ["r²SCAN and HSE06 on the channel's crystal in our DFT code (8 atoms): 28 s on 16 vCPUs (AMD EPYC).", "melt, quench and vibrations of the glass with PET-MAD, 6 runs (104 atoms): 1,713 to 5,032 s each on 4 vCPUs (AMD EPYC).", "r²SCAN relaxation of the glass in our DFT code, 6 runs (104 atoms): 136 to 363 s each on 16 vCPUs (AMD EPYC).", "levels of the glass in our DFT code, once with HSE06 and twice with dielectric-dependent PBE0, 6 runs (104 atoms): 237 to 515 s each on 16 vCPUs (AMD EPYC, Intel Xeon).", "melt and quench of the insulator on the channel with PET-MAD, 10 runs (243 atoms): 676 to 1,397 s each on 16 vCPUs (AMD EPYC, Intel Xeon).", "r²SCAN relaxation of the stack in our DFT code, 10 runs (243 atoms): 240 to 429 s each on 16 vCPUs (AMD EPYC, Intel Xeon)."]}